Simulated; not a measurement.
{"formula": "Sc6FeS2", "space_group": "P-62m", "property": "orbital make-up of the electronic states", "method": {"name": "r²SCAN, with Löwdin's projections of the states", "program": "our DFT code", "known_error": "In our tests on 61 crystals, our DFT code and VASP agreed within 0.05 eV on a centre and 1 point on a share nine times in ten, but another choice of orbitals often changes a share by 10 to 60% of itself, and typically moves a centre by 0.1 eV, or by 0.3 for an early metal's d and 0.7 for a metal's p."}, "notes": ["Our DFT code projects the states on free atoms' orbitals, made orthogonal by Löwdin's method, and our own script averages over energy, so counts and shares are approximate.", "A shell's centre is the mean energy of the middle 80% of its filled states, over all its element's atoms, and its marks are the means around their 10% and 90% points. Its count includes its share of the bonds, so a formally empty shell has one too.", "Energies are from the Fermi level, and states are counted down to −12 eV, or −17 for Sc 3d and S 3p. A shell may have gaps between its marks, so its centre is a mean and needn't be a level. Weight in a distant band can pull a mark far out, and the centre too.", "Densities of states are of both spins, and are converged to about 5%, except beside narrow peaks and in dips. Those at the Fermi level are averaged over about 0.1 eV, so beside a steep edge they take in its tail.", "The rest of the states lies in shells that aren't named, such as most elements' outer s, or in no orbital, as between the atoms. Most metals' empty p shells aren't projected on, so their neighbours' counts and shares take in part of that weight.", "The d shell of Sc is wide enough to take in part of the neighbours' states, so its weight in the filled states and at the Fermi level can be too high.", "The remaining notes are on the crystal's structure and ground state.", "r²SCAN can give a metal moments that are too large, or that the real one lacks, and can choose the wrong order."], "structure": {"cell": {"a": 7.241, "c": 3.7}, "sites": [["Sc", "3f", 0.4047, 0, 0], ["Sc", "3g", 0.7502, 0, 0.5], ["Fe", "1a", 0, 0, 0], ["S", "2d", "1/3", "2/3", 0.5]], "relaxed_in": "r²SCAN", "starting_structure": "a calculated one from the Alexandria database"}, "values": {"filled_shells": {"Sc 3d": {"electrons_per_atom": 2.0, "centre_eV": -1.57, "lower_mark_eV": -5.3, "upper_mark_eV": -0.2}, "Fe 3d": {"electrons_per_atom": 6.9, "centre_eV": -2.36, "lower_mark_eV": -3.1, "upper_mark_eV": -1.0}, "S 3p": {"electrons_per_atom": 4.8, "centre_eV": -5.42, "lower_mark_eV": -6.3, "upper_mark_eV": -3.9}}, "states_at_the_fermi_level_per_eV_per_atom": 0.84, "mean_states_per_eV_per_atom_in_ranges_from_the_fermi_level": {"−1.5 to 0 eV": 0.81, "−0.3 to 0 eV": 0.82, "0 to 0.3 eV": 0.83, "0 to 1.5 eV": 0.93}, "shares_at_the_fermi_level_percent": {"Sc 3d": 81, "Fe 3d": 7, "S 3p": 1, "the rest": 10}, "states_at_the_fermi_level_per_eV_per_atom_of_its_element": {"Sc 3d": 1.03, "Fe 3d": 0.55, "S 3p": 0.039}}, "ground_state": {"method": "r²SCAN", "program": "our DFT code", "energy_above_hull_meV_per_atom": 154, "magnetic_order": "ferromagnetic"}, "notes_on_the_results": {"notes": ["Within 1.5 eV of the Fermi level the density of states, per eV and atom and averaged over about 0.1 eV, is highest (1.12) at −0.95 eV. Within 1.5 eV of the Fermi level it is lowest (0.58) at −1.20 eV."]}, "run_times": {"this_property": ["Our DFT code, r²SCAN single point with density of states (9 atoms, 360 k-points, 2,178-point k-mesh for the density of states, spin-polarised): 4.3 min on 16 vCPUs (Intel Xeon)."]}}